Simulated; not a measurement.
{"formula": "NiSi", "space_group": "Pm-3m", "property": "surface energy and work function", "of": {"face": "(1 0 0)", "termination": "half a plane of Ni, with Si at 1.40 Å beneath it as cut"}, "method": {"name": "r²SCAN on a slab", "program": "dft", "known_error": "In our r²SCAN tests, work functions were 0.2 eV too low on average and up to 0.7 (37 faces of 16 crystals), and five elements' mean surface energies within 21% of measurement; compounds' are untested."}, "notes": ["The slab has no spin, so any moment that Ni would take up at the face is left out.", "The surface stress is rough: in our test on one face of a metal, it went from 0.8 to 1.9 N/m with the mesh and the thickness.", "The cut leaves half of one plane on each side, and a face that ends in a whole plane can have very different values.", "The cut breaks 51.0 Ni–Si (2.42 Å) and 25.5 Ni–Ni (2.80 Å) bonds per nm², for the two new faces together.", "The slab is bare and stoichiometric. A learned potential (PET-OMat) chose its cut and starting positions, from which r²SCAN relaxed it. A reconstruction may have been missed, and no other thickness was tried."], "caution": "Some of these results are doubtful; see the notes after them.", "values": {"surface_energy_J_per_m2": 0.41, "work_function_eV": 4.98, "tensile_surface_stress_averaged_over_directions_N_per_m": -1.8, "outer_atoms_move_out_from_slab_middle_A": {"Ni": -0.82}}, "measured": ["Measured on NiSi (Pnma): work function 4.82 eV."], "structure": {"cell": {"a": 2.8}, "sites": [["Ni", "1a", 0, 0, 0], ["Si", "1b", 0.5, 0.5, 0.5]], "relaxed_in": "r²SCAN", "starting_structure": "a calculated one from the Materials Cloud three-dimensional crystals database, as copied in the data set Massive Atomic Diversity", "slab": {"atoms": 24, "thickness_A": 16.8, "surface_cell": {"a": 2.8, "b": 5.6, "gamma": 90.0}}}, "ground_state": {"method": "r²SCAN", "program": "dft", "energy_above_hull_meV_per_atom": 239, "magnetic_order": "none"}, "notes_on_the_results": {"notes": ["Relaxing forms new Ni–Ni bonds of 2.62 Å in place of severed ones.", "It moves Si atoms by up to 1.4 Å, so the values are of a face that has rearranged, and may no longer end as it was cut.", "The remaining notes are on the crystal's structure and ground state.", "The crystal lies 239 meV per atom above another structure of this formula, a measured one (COD 2300558) in space group Pnma."]}, "run_times": {"this_property": ["The learned potential PET-OMat, first guess at the structure, which DFT may not use (2 atoms): 8 s on 4 vCPUs (Intel Xeon).", "The learned potential PET-OMat, screening and relaxations of candidate slabs, 4 runs (at most 112 atoms): from 25 s (1 face) to 3.5 min (7 faces) on 16 vCPUs, summing to 6.8 min.", "r²SCAN relaxation in a fixed cell, 4 runs (cell with vacuum): from 14 s (16 atoms, 130 k-points, 5 steps) to 63 s (40 atoms, 60 k-points, 7 steps) on 16 vCPUs (AMD EPYC), summing to 2.8 min.", "r²SCAN single point, 4 runs (cell with vacuum): from 17 s (16 atoms, 280 k-points) to 61 s (40 atoms, 112 k-points) on 16 vCPUs (AMD EPYC), summing to 2.9 min.", "r²SCAN single point, 3 runs: from 20 s (2 atoms, 9,240 k-points) to 45 s (4 atoms, 4,592 k-points) on 4 vCPUs (AMD EPYC), summing to 85 s.", "Together these used 3.4 vCPU-hours.", "These runs were for 4 cuts of its faces together."]}}